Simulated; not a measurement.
{"formula": "C10H8Cl2N8Zn", "space_group": "Cc", "property": "refractive index and optical absorption", "method": {"name": "r²SCAN+rVV10 by independent particles, moved to HSE06's gap, without excitons, local fields, phonons or spin–orbit coupling", "program": "dft", "known_error": "In our tests on three crystals of molecules or rare-gas atoms the refractive index was 6 to 9% too high, partly because their relaxed cells are denser than the measured ones."}, "notes": ["Local fields, which are strong in a molecule or a molecular ion, would lower the index most along its bonds, and can halve the birefringence.", "The onsets rest on HSE06's gap, which is too narrow in such crystals, and leave out excitons, which lower a real edge and so take back much of that error, or reverse it. In our two tests, that gap lay 0.3 and 0.4 eV above the measured edge of absorption.", "Coordinates of k are in the reciprocal axes of the conventional cell.", "The remaining notes are on the crystal's structure and ground state.", "In a crystal of molecules, the gap in r²SCAN+rVV10 was typically 35 to 45% narrower than by G₀W₀ in our tests."], "structure": {"cell": {"a": 6.625, "b": 11.775, "c": 16.873, "beta": 95.8}, "sites": [["Zn", "4a", 0.0011, 0.0668, 0.0007], ["C", "4a", 0.0315, 0.1617, 0.6763], ["C", "4a", 0.0918, 0.1109, 0.8306], ["C", "4a", 0.1209, 0.1512, 0.2095], ["C", "4a", 0.2318, 0.1711, 0.7895], ["C", "4a", 0.2442, 0.0868, 0.1657], ["C", "4a", 0.3459, 0.1544, 0.9145], ["C", "4a", 0.3626, 0.1305, 0.3182], ["C", "4a", 0.3999, -0.0097, 0.0823], ["C", "4a", 0.4152, 0.4242, 0.287], ["C", "4a", 0.4285, 0.0488, 0.2053], ["N", "4a", 0.0237, 0.4888, 0.1507], ["N", "4a", 0.168, 0.1018, 0.9096], ["N", "4a", 0.184, 0.172, 0.2861], ["N", "4a", 0.2068, 0.1981, 0.7129], ["N", "4a", 0.2301, 0.0481, 0.0881], ["N", "4a", 0.3917, 0.1959, 0.8441], ["N", "4a", 0.3884, 0.3977, 0.2093], ["N", "4a", 0.4922, 0.0685, 0.2812], ["H", "4a", 0.0183, 0.2543, 0.3324], ["H", "4a", 0.0012, 0.1804, 0.6132], ["H", "4a", 0.1667, 0.4484, 0.1626], ["H", "4a", 0.2966, 0.4728, 0.3117], ["H", "4a", 0.4052, 0.1504, 0.3805], ["H", "4a", 0.4478, 0.1649, 0.9682], ["H", "4a", 0.4393, 0.0525, 0.5294], ["H", "4a", 0.4759, 0.3132, 0.6854], ["Cl", "4a", 0.3076, 0.4137, 0.9775], ["Cl", "4a", 0.314, 0.2793, 0.519]], "relaxed_in": "r²SCAN+rVV10", "starting_structure": "a measured one from the Crystallography Open Database"}, "values": {"refractive_index_at_long_wavelengths": 1.79, "electronic_permittivity": 3.19, "refractive_index_at_589_nm": 1.83, "refractive_index_at_589_nm_by_polarisation": {"along b": 1.69, "at 26° from a": 1.83, "at 32° from c": 1.95}, "birefringence_at_long_wavelengths": 0.234, "birefringence_at_589_nm": 0.257, "abbe_number": 26, "onset_of_direct_absorption_at_1_per_μm_eV": 4.58, "onset_above_band_gap_eV": 0.09, "onset_of_direct_absorption_at_10_per_μm_eV": 4.62, "direct_absorption_at_589_nm_per_μm": 0, "efficiency_of_an_ideal_solar_cell_0.5_μm_thick_by_direct_absorption_percent": 0.0}, "ground_state": {"method": "r²SCAN+rVV10", "program": "dft", "energy_above_hull_meV_per_atom": 172, "magnetic_order": "none"}, "notes_on_the_results": {"notes": ["Every transition is moved up by 0.93 eV, which makes the least direct gap 4.58 eV, as in HSE06. The band gap in HSE06 is 4.49 eV, and without phonons nothing is absorbed between the two.", "The transition across r²SCAN+rVV10's least direct gap, at a point near k = (0.53, 0.17, 0.17), is weak: its Kane energy 2|p|²/m is 0.16 eV, as a mean over polarisations. The first transition at that point whose mean Kane energy is 1 eV or more lies 0.73 eV higher. But absorption is strong just above that gap, so the transition across the least direct gap doesn't describe the edge.", "Up to 12 eV, the mean ε₂, smoothed by 0.1 eV, has peaks of 3.1 at 5.3 eV, 4.5 at 6.0 eV, 2.7 at 7.0 eV and 2.4 at 9.4 eV.", "The remaining notes are on the crystal's structure and ground state.", "Its volume ends 5% smaller than in the measured structure from which it began. The calculation leaves out thermal and zero-point expansion."]}, "run_times": {"this_property": ["HSE06 single point with band energies (58 atoms, 9 k-points, bands at 7 k-points): 1.7 min on 16 vCPUs (Intel Xeon).", "r²SCAN+rVV10 single point with independent-particle optics (58 atoms, 30 k-points, 265 bands, k·p interpolation between the k-points): 64 s on 16 vCPUs (Intel Xeon).", "r²SCAN+rVV10 single point with independent-particle optics (58 atoms, 30 k-points, 1 k-point for the optics, 92 empty bands): 73 s on 16 vCPUs (Intel Xeon).", "Together these used 63 vCPU-minutes."]}}